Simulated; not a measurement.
{"formula": "SrPdAgIn", "space_group": "R3m", "property": "plasma frequency and Fermi velocity", "method": {"name": "r²SCAN", "program": "The DFT code and BoltzTraP2 26.3.1", "known_error": "In our tests on 28 metals, its plasma frequencies missed the measured ones by 13% in the median and were mostly too high, most of all in the magnets Fe and FeSn, at 1.7 and 2.6 times the measured."}, "notes": ["BoltzTraP2 interpolated the bands from 550 irreducible k-points. The sums over the Fermi surface are at 300 K, without spin–orbit coupling. The plasma frequency is Drude's, unscreened. All electrons are taken to have one mean free path λ, which isn't calculated. Correlations that make electrons heavier are left out."], "values": {"plasma_frequency_eV": 5.82, "rms_fermi_velocity_1e5_m_per_s": 8.48, "resistivity_times_mean_free_path_1e-16_ohm_m2": 13.0, "lowest_plasma_frequency_eV": 3.58, "highest_plasma_frequency_eV": 6.67, "resistivity_times_mean_free_path_along_best_axis_1e-16_ohm_m2": 10.3, "resistivity_times_mean_free_path_along_worst_axis_1e-16_ohm_m2": 27.1}, "structure": {"cell": {"a": 4.708, "c": 15.745}, "sites": [["Sr", "3a", 0, 0, 0], ["Pd", "3a", 0, 0, 0.1957], ["Ag", "3a", 0, 0, 0.799], ["In", "3a", 0, 0, 0.5144]], "relaxed_in": "r²SCAN", "starting_structure": "a calculated one from the Alexandria database"}, "ground_state": {"method": "r²SCAN", "program": "dft", "energy_above_hull_meV_per_atom": 53, "magnetic_order": "none"}, "notes_on_the_results": {"notes": ["The plasma frequency is 6.67 eV in the ab plane and 3.58 along c, with a root mean square of 5.82. On their own k-mesh, these sums have 0.45 states per eV and atom at the Fermi level.", "The resistivity times λ is 10.3 × 10⁻¹⁶ Ω m² in the ab plane and 27.1 along c, with a harmonic mean of 13.0."]}, "run_times": {"this_property": ["r²SCAN single point with band energies, 4 runs (4 atoms, 675 k-points): from 15 s (bands at 80 k-points) to 39 s (bands at 320 k-points) on 4 vCPUs (AMD EPYC), summing to 1.7 min.", "r²SCAN single point with band energies (4 atoms, 675 k-points, bands at 550 k-points): 15 s on 16 vCPUs (AMD EPYC).", "BoltzTraP2, band interpolation and Boltzmann transport, 3 runs (4 atoms, 4 bands): from 8 s (80 irreducible k-points) to 10 s (550 irreducible k-points) on 4 vCPUs (Intel Xeon), summing to 27 s.", "Together these used 13 vCPU-minutes."]}}